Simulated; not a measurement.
{"fragment": "CH3CH2CH2CH", "formula": "C4H8", "face": "Ir(111)", "about": "Part of a network of reactions for the thermal atomic layer deposition of Ir on itself. The slab was cut from the crystal at rev-vdW-DF2's lattice (a = 3.859 Å), and is 11.1 Å thick, with its lowest 67% of atoms held. In rev-vdW-DF2's tests of this slab with Cl, CO and an adatom, a finer k-mesh than the energies' moved an energy of adsorption by up to 0.02 eV (1.0%), a wider cell (where the site was the same) by 0.05 eV (2.3%), and more held layers by 0.06 eV (2.9%), where the percentages are of those energies' mean size.", "method": "Plane-wave PAW DFT. rev-vdW-DF2 made the structures and vibrations, from starts that learned potentials proposed, and r²SCAN+rVV10, optB88-vdW and RPBE are single points on those structures. optB88-vdW is close kin to rev-vdW-DF2, so their agreement shows little, and RPBE has no dispersion, so it binds large fragments too weakly. A star marks what is adsorbed. Each fragment is alone in its cell on a clean face, where a film that grows is crowded and rough. Energies are electronic, with no zero-point energy unless they say so. The slab is Ir96, with its lowest 64 atoms held, in a cell of 1.03 nm² by 30 Å, with a dipole correction. Its k-mesh is 2×2 shifted for structures and 3×3 shifted for energies, which are extrapolated from a Gaussian smearing of 0.2 eV. Each energy had a search for lower electronic states. rev-vdW-DF2's also tested for a magnet, and the other methods have spin only where it found one. Free molecules and solids were relaxed in rev-vdW-DF2 too, in cells and meshes of their own, and each method has one cutoff for them and the slab. Atoms count as bonded within 1.22 times the sum of their covalent radii plus 0.1 Å, and hollows of different stacking aren't told apart. Wavenumbers are with the slab held still, so by the reduced mass the stretch of a bond to one of its atoms is too low, by up to about half where that atom is much the lighter.", "search": "The learned potential PET-MAD relaxed 56 starts, which were made by docking it at random sites. It then tried 32 changes to the lowest. Another learned potential relaxed 96 more starts. DFT relaxed 5 of the proposed structures.", "known_errors": ["Against 9 binding energies of H, O and small molecules on Ru, Rh and Ir, derived from measurements, the mean absolute error was 0.33 eV (29% of the mean size) in rev-vdW-DF2, 0.49 (43%) in r²SCAN+rVV10, 0.33 (29%) in optB88-vdW and 0.29 (25%) in RPBE. In rev-vdW-DF2, all of them were too strong. RPBE's error is mostly that of NH₃ and two alkanes, which it binds too weakly or not at all. In rev-vdW-DF2, 7 differences between them of over 0.2 eV (0.61 on average) were 25% off, and 100% had the right sign. So rev-vdW-DF2 missed our pass mark (0.2 eV and 25%, with differences under 50% off and 85% right in sign). Trends between faces are barely tested. No measured case had a halogen, a precursor or a large ligand, or was on Mo or a compound.", "A random 75 early fragments were searched again, about three times as hard and from another seed. In rev-vdW-DF2 that found a state over 0.1 eV lower (3% of a mean formation energy) in 6 of them, by at most 0.8 eV. The larger ones among them had had about 50 to 65 starts on PET-MAD, where later ones have 112."], "first_starts_that_became_something_else_on_PET-MAD": {"CH3CH2CH2C* + H*": 32, "cyclo[CH(CH3)CH2CH2]*": 1}, "formation_energy_eV": {"reaction": "4 CH4(g) → CH3CH2CH2CH* + 4 H2(g)", "rev-vdW-DF2": 2.13, "r²SCAN+rVV10": 2.27, "optB88-vdW": 2.15, "RPBE": 3.53, "range": "1.40 eV, 56% of their mean size (0.14 eV without RPBE)", "signs": "agree"}, "in_rev-vdW-DF2": {"bonded": "C to 2 Ir; H to 1 Ir", "bonds_to_the_slab_Å": {"C1–Ir(s)": [2.09, 2.09], "H4–Ir(s)": [1.98]}, "own_bonds_Å": {"C1–C3": 1.51, "C3–H4": 1.15, "C3–C6": 1.53, "C6–C9": 1.53}, "bader_charge_e": -0.11, "bader_charges_e": {"C1": -0.24, "C3": 0.03, "C6": 0.05, "C9": 0.03}, "work_function_eV": {"clean": 5.75, "with_it": 5.02}, "d_band_centre_of_the_bonded_atoms_when_clean_eV": -2.13, "largest_move_of_a_slab_atom_Å": 0.12, "wavenumbers_cm-1": "49 73 100 137 209 228 277 380 433 585 692 769 813 870 1001 1007 1049 1067 1148 1207 1217 1251 1302 1365 1409 1420 1447 1449 2339 2903 2911 2924 2938 2943 2996 3013", "poses_and_their_eV_above_it_on_the_structures_mesh": [["C to 2 Ir; H to 1 Ir", 0.0], ["C to 2 Ir", 0.03]], "structure_Å": "C1 0.00 0.00 1.70; H2 0.79 -0.46 2.32; C3 -1.08 0.61 2.57; H4 -1.88 1.17 1.97; H5 -0.65 1.42 3.18; C6 -1.84 -0.39 3.44; H7 -2.23 -1.20 2.80; H8 -1.12 -0.87 4.13; C9 -2.98 0.27 4.21; H10 -2.61 1.07 4.87; H11 -3.51 -0.46 4.84; H12 -3.72 0.70 3.52; Ir(s) -0.57 -1.22 0.11; Ir(s) 0.78 1.12 0.12; Ir(s) -2.00 1.17 0.00"}, "run_times": ["a search for a fragment's poses with the learned potential PET-MAD (108 atoms): 451 s on 16 vCPUs (AMD EPYC).", "relaxations with a learned potential, and not DFT (108 atoms): 13 s on one shared H100.", "rev-vdW-DF2 relaxation of a slab, 6 runs (96 to 108 atoms): 58 to 239 s each on 16 vCPUs (AMD EPYC).", "rev-vdW-DF2 single point on a slab, with a search for lower electronic states, 3 runs (96 to 108 atoms): 37 to 463 s each on 16 vCPUs (AMD EPYC).", "r²SCAN+rVV10 single point on a slab, with a search for lower electronic states, 2 runs (96 to 108 atoms): 257 to 276 s each on 16 vCPUs (AMD EPYC).", "optB88-vdW single point on a slab, with a search for lower electronic states, 2 runs (96 to 108 atoms): 70 to 76 s each on 16 vCPUs (AMD EPYC).", "RPBE single point on a slab, with a search for lower electronic states, 2 runs (96 to 108 atoms): 52 to 62 s each on 16 vCPUs (AMD EPYC).", "rev-vdW-DF2 force constants of an adsorbate by finite differences in the DFT code, 2 runs (108 atoms): 839 to 849 s each on 16 vCPUs (AMD EPYC)."]}